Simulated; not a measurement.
{"formula": "NaBiO2", "space_group": "P2/c", "property": "relaxed structure and formation energy", "method": {"name": "r²SCAN", "program": "dft", "known_error": "On oxides and halides in our tests, it missed measured formation enthalpies by 0.07 eV per atom and volumes by 1% on average. Its competing phases and elements may have used any of our builds. Put on one zero, their energies agreed within 0.13 meV per atom in nine of ten, but about one magnetic run in fifty ended in another state."}, "notes": ["A learned potential took the relaxation's first steps, and DFT finished it. No distortion of lower symmetry was looked for, except any that an order of spins or orbitals brings, so the crystal may be unstable against one.", "The values with spin–orbit coupling rest on a further run, with no atom moved. All the others leave it out. In our tests on four compounds of Pb, formation energies lay 0.12 eV per atom below measured enthalpies on average without the coupling, and 0.03 below with it.", "The hull is built from a list of measured and predicted phases of these elements, in the same method. Most of those were relaxed by a learned potential and then loosely by DFT, which in a few left the potential's cell as it was.", "Without spin–orbit coupling, which lowers free atoms of Tl, Pb, Bi and Po, the cohesive energy is too high.", "A label such as O1 counts that element's sites, in the structure's order.", "The formation energy is relative to bcc Na, rhombohedral Bi and O₂ molecules.", "The gap in r²SCAN is typically 20 to 30% too narrow, by our tests."], "caution": "Some of these results are doubtful; see the notes after them.", "values": {"formation_energy_eV_per_atom": -1.474, "energy_above_hull_meV_per_atom": 0, "cohesive_energy_eV_per_atom": 3.73, "band_gap_eV": 1.87, "gap_is_direct": false, "least_direct_gap_eV": 1.93, "density_g_per_cm3": 7.02, "volume_Å3_per_atom": 15.6, "magnetic_order": "none", "formation_energy_with_spin_orbit_eV_per_atom": -1.38, "band_gap_with_spin_orbit_eV": 1.79, "least_direct_gap_with_spin_orbit_eV": 1.85, "dimensions_of_bonding": 3, "is_polar": false, "nearest_neighbours_Å": {"Bi–O": 2.1, "Na–O": 2.38}, "neighbours": {"Na": "6 O at 2.38 to 2.71 Å [NaO₆ octahedron, uneven bonds, angles 73 to 107°]", "Bi": "6 O (2 at 2.10 to 2.11, 2 at 2.36 and 2 at 3.04 to 3.07 Å, the nearest two 94° apart)", "O1": "3 Bi (1 at 2.11, 1 at 2.36 and 1 at 3.04 Å) and 3 Na (1 at 2.42, 1 at 2.52 and 1 at 2.71 Å)", "O2": "2 Bi at 2.10 and 2.36 Å and 3 Na (1 at 2.38, 1 at 2.52 and 1 at 2.68 Å)"}, "shortest_distances_of_other_pairs_Å": {"Na–Na": 3.39, "Bi–Bi": 3.4, "Na–Bi": 3.42}, "lowest_mixture_of_other_formulas": [{"formula": "Na2Bi4O7", "space_group": "C2/c", "share_of_atoms": 0.65, "formation_energy_eV_per_atom": -1.404, "structure_is_from": "the Materials Project"}, {"formula": "Na3BiO3", "space_group": "I-43m", "share_of_atoms": 0.35, "formation_energy_eV_per_atom": -1.563, "structure_is_from": "the Materials Project"}], "energy_above_that_mixture_meV_per_atom": -14}, "measured": ["Measured on NaBiO2 (C2/c): volume 15.60 Å³/atom (diffraction)."], "structure": {"cell": {"a": 5.145, "b": 5.164, "c": 10.624, "beta": 117.86}, "sites": [["Na", "4g", 0.1248, 0.2359, 0.1253], ["Bi", "4g", 0.3879, 0.2419, 0.8771], ["O", "4g", 0.2079, 0.246, 0.628], ["O", "4g", 0.3598, 0.1639, 0.3754]], "relaxed_in": "r²SCAN", "before_relaxation": {"source": "a calculated one from the Alexandria database", "space_group": "P2/c", "cell": {"a": 5.105, "b": 5.138, "c": 10.878, "beta": 116.84}, "sites": [["Na", "4g", 0.1267, 0.2412, 0.1262], ["Bi", "4g", 0.3877, 0.2406, 0.8767], ["O", "4g", 0.1963, 0.2477, 0.6315], ["O", "4g", 0.366, 0.1784, 0.3784]]}}, "notes_on_the_results": {"notes": ["Through its 6 O, Na shares edges with 4 Na and 8 Bi, and corners with 4 Na (Na–O–Na 162 to 164°) and 2 Bi. Through its 6 O, Bi shares edges with 8 Na and 4 Bi, and corners with 2 Na and 4 Bi (Bi–O–Bi 174 to 178°).", "Another structure of this formula, a measured one (COD 8103708) in space group C2/c, lies 5 meV per atom below the crystal, which counts as a tie, and has nearly the same volume.", "No moments survive from a start with parallel spins.", "The band gap is indirect, from a point near k = (0.44, 0.4, −0.5) to the zone-boundary point k = (0.5, 0.5, 0). The least direct gap lies at the zone-boundary point k = (0.5, 0.5, 0). Here k is in the reciprocal axes of the conventional cell."]}, "run_times": {"relaxation_and_ground_state": ["The learned potential PET-MAD, first guess at the structure, which DFT may not use (16 atoms): 16 s on 4 vCPUs (AMD EPYC).", "r²SCAN single point, 2 runs (16 atoms): 13 s (36 k-points) and 18 s (48 k-points, spin-polarised) on 4 vCPUs (Intel Xeon).", "r²SCAN single point (16 atoms, 150 k-points): 16 s on 16 vCPUs (Intel Xeon).", "r²SCAN relaxation (16 atoms, 48 k-points, 7 steps): 18 s on 16 vCPUs (Intel Xeon).", "r²SCAN single point with band energies, 2 runs (16 atoms, 48 k-points): 7 s (bands at 42 k-points) and 10 s (bands at 90 k-points) on 16 vCPUs (Intel Xeon).", "r²SCAN single point with band energies, 2 runs (16 atoms, 48 k-points): 18 s (bands at 15 k-points) and 21 s (bands at 26 k-points) on 4 vCPUs (Intel Xeon).", "r²SCAN+SOC single point with band energies (16 atoms, 36 k-points, bands at 15 k-points): 7 s on 16 vCPUs (AMD EPYC).", "Together these used 21 vCPU-minutes."]}}